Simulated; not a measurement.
{"formula": "VCo2B4", "space_group": "Immm", "property": "electric field gradients and quadrupole couplings", "method": {"name": "r²SCAN", "program": "dft", "known_error": "In our tests on 74 crystals, 83 quadrupole couplings of various elements lay typically 10% from the measured ones, and within 25% four times in five, though small ones can be far off."}, "notes": ["The gradients are for atoms at rest. Vzz is the tensor's principal value of largest size. A coupling is the size of eQVzz/h, for the isotope's tabulated quadrupole moment Q (Stone, IAEA, INDC(NDS)-0833, 2021). A site's number counts its element's sites in the structure's order."], "caution": "Some of these results are doubtful; see the notes after them.", "structure": {"cell": {"a": 2.957, "b": 2.972, "c": 12.227}, "sites": [["V", "2a", 0, 0, 0], ["Co", "4j", 0.5, 0, 0.1851], ["B", "4i", 0, 0, 0.4289], ["B", "4j", 0.5, 0, 0.3508]], "relaxed_in": "r²SCAN", "starting_structure": "a calculated one, made by putting other elements into a structure from the Materials Project or the Crystallography Open Database and relaxing it with the learned potential PET-OMat"}, "values": {"sites": {"V": {"Vzz_1e21_V_per_m2": -1.08, "asymmetry": 0.16, "isotope": "51V", "quadrupole_coupling_size_MHz": 1.36, "highest_NQR_line_MHz": 0.29}, "Co": {"Vzz_1e21_V_per_m2": -1.26, "asymmetry": 0.4, "isotope": "59Co", "quadrupole_coupling_size_MHz": 12.8, "highest_NQR_line_MHz": 2.7}, "B1": {"Vzz_1e21_V_per_m2": 0.1, "asymmetry": 0.45, "Vzz_axis": "along a", "isotope": "11B", "quadrupole_coupling_size_MHz": 0.101, "highest_NQR_line_MHz": 0.052}, "B2": {"Vzz_1e21_V_per_m2": 0.28, "asymmetry": 0.02, "Vzz_axis": "along b", "isotope": "11B", "quadrupole_coupling_size_MHz": 0.274, "highest_NQR_line_MHz": 0.137}}}, "ground_state": {"method": "r²SCAN", "program": "dft", "energy_above_hull_meV_per_atom": 0, "magnetic_order": "none"}, "notes_on_the_results": {"notes": ["By Löwdin's projections, B1's p orbital along the axis of Vzz holds 0.87 electrons, and the two across it 0.92 each on average; B2's p orbital along the axis of Vzz holds 0.90 electrons, and the two across it 0.90 each on average. These counts move charge from anions to cations, so they compare only between sites with like neighbours, and to about 0.03 electron. In our tests an imbalance of under 0.2 electron followed the gradient poorly.", "At V and Co, a coarser mesh of k-points may change the gradient by up to a quarter, or by 0.04 × 10²¹ V/m² where it is small."]}, "run_times": {"this_property": ["r²SCAN single point with electric field gradients, 2 runs (7 atoms): 11 s (3,456 k-points) and 19 s (8,000 k-points) on 16 vCPUs (AMD EPYC).", "r²SCAN single point (7 atoms, 1,600 k-points): 21 s on 4 vCPUs (AMD EPYC).", "Together these used 9.4 vCPU-minutes."]}}